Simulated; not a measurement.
{"formula": "Fr4TlCl5", "space_group": "I4", "property": "refractive index and optical absorption", "method": {"name": "r²SCAN+rVV10 by independent particles, moved to HSE06's gap, without excitons, local fields, phonons or spin–orbit coupling", "program": "dft", "known_error": "In our tests on 54 crystals with direct gaps over 1.2 eV, it missed the refractive index measured below the gap by 3% on average, while Abbe numbers were about a quarter too high, and absorption near the edge was often only half the measured."}, "notes": ["The onsets share the error of HSE06's gap. In our tests on ten halides of Tl or Pb, HSE06 without spin–orbit coupling missed the measured gap by 0.3 eV on average, either way.", "In our tests on five halides of Tl or Pb, HSE06's gap with the coupling was 0.4 to 1.0 eV narrower than the measured one.", "Coordinates of k are in the reciprocal axes of the conventional cell.", "The remaining notes are on the crystal's structure and ground state.", "Nearly all the compounds of Fr from which the hull is built are copies of like elements' compounds, so a missing competing phase is likelier than usual.", "Without spin–orbit coupling, the gap in r²SCAN+rVV10 of a halide of Tl or Pb is typically about 10% too narrow.", "With spin–orbit coupling a gap in r²SCAN+rVV10 is usually too narrow, so it needn't be nearer the real one than the gap without."], "caution": "Some of these results are doubtful; see the notes after them.", "structure": {"cell": {"a": 10.878, "c": 7.009}, "sites": [["Fr", "8c", 0.0939, 0.2977, 0], ["Tl", "2a", 0, 0, 0.5156], ["Cl", "2a", 0, 0, 0.0986], ["Cl", "8c", 0.0943, 0.2823, 0.5003]], "relaxed_in": "r²SCAN+rVV10", "starting_structure": "a guess, made by putting other elements into another crystal's structure, with its cell estimated from like compounds, by learned potentials and a fit to DFT's volumes"}, "values": {"refractive_index_at_long_wavelengths": 1.7, "electronic_permittivity": 2.89, "refractive_index_at_589_nm": 1.73, "birefringence_at_long_wavelengths": 0.002, "birefringence_at_589_nm": 0.004, "abbe_number": 33, "onset_of_direct_absorption_at_1_per_μm_eV": 5.15, "onset_above_band_gap_eV": 0.03, "onset_of_direct_absorption_at_10_per_μm_eV": 5.15, "direct_absorption_at_589_nm_per_μm": 0, "efficiency_of_an_ideal_solar_cell_0.5_μm_thick_by_direct_absorption_percent": 0.0}, "ground_state": {"method": "r²SCAN+rVV10", "program": "dft", "energy_above_hull_meV_per_atom": 53, "magnetic_order": "none"}, "notes_on_the_results": {"notes": ["Every transition is moved up by 0.62 eV, which makes the least direct gap 5.15 eV, as in HSE06. The band gap in HSE06 is 5.12 eV, and without phonons nothing is absorbed between the two.", "The transition across r²SCAN+rVV10's least direct gap, at a point near k = (0.15, 0, 0.49), is allowed: its Kane energy 2|p|²/m is 2.21 eV, as a mean over polarisations (0.05 across c and 6.5 along c).", "The polarisations' onsets lie close together: their spread, from where one reaches 1 per μm to where all do, is 0.03 eV.", "Up to 12 eV, the mean ε₂, smoothed by 0.1 eV, has peaks of 3.3 at 6.7 eV, 2.0 at 8.7 eV, 3.1 at 10.2 eV and 3.2 at 11.5 eV.", "Spin–orbit coupling, which is left out, narrows the least direct gap by 0.31 eV, and may move the onsets by as much."]}, "run_times": {"this_property": ["HSE06 single point with band energies (10 atoms, 3×3×3 k-mesh, bands at 7 k-points): 25 s on 32 vCPUs (Intel Xeon).", "r²SCAN+rVV10 single point with independent-particle optics, 2 runs (10 atoms, 45 k-points): 99 s (1 k-point for the optics, 37 empty bands) and 5.5 min (69 empty bands, k·p interpolation between the k-points) on 4 vCPUs (Intel Xeon).", "Together these used 42 vCPU-minutes."]}}